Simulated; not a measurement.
{"fragment": "(CH3)2NNH2", "formula": "C2H8N2", "covered_by": "F*, 12 in the cell, or 11.8 a nm²", "face": "Ru(0001)", "about": "Part of a network of reactions for the thermal atomic layer deposition of Ru on itself. The slab was cut from the crystal at rev-vdW-DF2's lattice (a = 2.711, c = 4.276 Å), and is 6.4 Å thick, with its lowest 50% of atoms held. In rev-vdW-DF2's tests of this slab with Cl, CO and an adatom, a finer k-mesh than the energies' moved an energy of adsorption by up to 0.01 eV (0.5%), a wider cell (where the site was the same) by 0.01 eV (0.6%), and more held layers by 0.07 eV (3.3%), where the percentages are of those energies' mean size.", "method": "Plane-wave PAW DFT in our DFT code. rev-vdW-DF2 made the structures and vibrations, from starts that learned potentials proposed, and r²SCAN+rVV10, optB88-vdW and RPBE are single points on those structures. optB88-vdW is close kin to rev-vdW-DF2, so their agreement shows little. RPBE has no dispersion, so it binds large fragments too weakly, to the slab and to each other. A star marks what is adsorbed. Energies are electronic, with no zero-point energy unless they say so. PET-MAD ran with D3 dispersion. The slab is Ru64, with its lowest 32 atoms held, in a cell of 1.02 nm² by 25 Å, with a dipole correction. Its k-mesh is 2×2 shifted for structures and 3×3 shifted for energies, which are extrapolated from a Gaussian smearing of 0.2 eV. Each energy had a search for lower electronic states. rev-vdW-DF2's also tested for a magnet, and the other methods have spin only where it found one. In a bond or a structure the slab's atoms are marked (s) and the layer's (l), and z is from the slab's highest atom under the layer alone. Atoms count as bonded within 1.22 times the sum of their covalent radii plus 0.1 Å, and hollows of different stacking aren't told apart. Wavenumbers are with the slab held still, so by the reduced mass the stretch of a bond to one of its atoms is too low, by up to about half where that atom is much the lighter. The layer is held still too, so the stretch of a heavy atom's bond to one of its light atoms can be several times too low. The layer's copies are spectators, and whatever the equation names is added to them. Every structure has that same count, which stay whole on the slab but are arranged anew, and its energy is taken against the layer alone, as its own search arranged it, which needn't be the lowest way. What is added can squeeze the spectators into the rest of a small cell, which can cost more than on a wide face at this coverage. Only a metal atom that is added, bare or in a complex, may bond to spectators, and not if one of its ligands is their like. Any other bond to one counts as another species, and so as another step. Whether such a layer would form, or last at a process's temperature, isn't tested here.", "the_layer_alone_in_rev-vdW-DF2": {"copies_by_their_bonds": {"F to 3 Ru": 8, "F to 1 Ru": 4}}, "known_errors": ["Against 9 binding energies of H, O and small molecules on Ru, Rh and Ir, derived from measurements, the mean absolute error was 0.33 eV (29% of the mean size) in rev-vdW-DF2, 0.49 (43%) in r²SCAN+rVV10, 0.33 (29%) in optB88-vdW and 0.29 (25%) in RPBE. In rev-vdW-DF2, all of them were too strong. RPBE's error is mostly that of NH₃ and two alkanes, which it binds too weakly or not at all. In rev-vdW-DF2, 7 differences between them of over 0.2 eV (0.61 on average) were 25% off, and 100% had the right sign. So rev-vdW-DF2 missed our pass mark (0.2 eV and 25%, with differences under 50% off and 85% right in sign). Trends between faces are barely tested. No measured case had a halogen, a precursor or a large ligand, or was on Mo or a compound.", "That check is of clean faces. Among spectators only two values were checked, water's binding among O on Ru and CO's barrier to burning among O on Rh (with 0.44 of a layer, against the measured 0.5), and the mean absolute error was 0.18 eV (20% of the mean size) in rev-vdW-DF2, 0.33 (37%) in r²SCAN+rVV10, 0.18 (21%) in optB88-vdW and 0.27 (30%) in RPBE. These are too few for a pass.", "A lower arrangement may exist. A fragment that is no step's reactant has seldom had such a start.", "Of 161 random states and tops on covered faces, a search twice as long from another seed found one lower by over 0.1 eV for 29 (18%), by 1.12 eV at most, and only a higher one for 25. It found one for 1 of the 2 that had none.", "In 14 random cases with no spin in the narrower cells, VASP's r²SCAN+rVV10 gave the saddles' heights over their two ends within 0.008 eV of this program's on average (1.0% of their mean size), and 0.04 eV at worst."], "search": "The learned potential PET-MAD relaxed 72 starts, and then 32 changes to the lowest. Another learned potential relaxed the lowest again. DFT relaxed 5 of the proposed structures.", "reaction": "(CH3)2NNH2(g) → (CH3)2NNH2*", "its_energy_eV": {"covered": {"rev-vdW-DF2": -2.2, "r²SCAN+rVV10": -2.29, "optB88-vdW": -2.32, "RPBE": -1.02, "range": "1.30 eV, 66% of their mean size (0.12 eV without RPBE)", "signs": "agree"}, "clean": {"rev-vdW-DF2": -1.81, "r²SCAN+rVV10": -2.06, "optB88-vdW": -1.81, "RPBE": -0.49}}, "rise_from_the_clean_face_eV": {"rev-vdW-DF2": -0.4, "r²SCAN+rVV10": -0.23, "optB88-vdW": -0.51, "RPBE": -0.53, "range": "0.30 eV, 72% of their mean size (0.28 eV without RPBE)", "signs": "agree"}, "in_rev-vdW-DF2": {"bonded": "N to 1 Ru", "bonded_on_the_clean_face": "N to 1 Ru (×2)", "bonds_to_the_slab_Å": {"N10–Ru(s)": [2.4]}, "own_bonds_Å": {"C1–N5": 1.44, "N5–C6": 1.45, "N5–N10": 1.36}, "bader_charge_e": 0.82, "bader_charges_e": {"C1": 0.34, "N5": -0.61, "C6": 0.35, "N10": -0.66}, "work_function_eV": {"the_layer_alone": 7.5, "with_it": 5.68}, "moment_of_the_cell_μB": 0.2, "wavenumbers_cm-1": "87 112 125 149 192 202 207 238 342 450 461 659 799 1030 1035 1046 1090 1169 1184 1339 1368 1396 1400 1411 1430 1447 1463 1559 2914 2937 2975 3002 3009 3058 3065 3143", "to_the_nearest_spectators_Å": ["H12–F(l) 1.64", "H11–F(l) 1.77", "H8–F(l) 2.24"], "structure_Å": "C1 0.00 0.00 3.81; H2 -0.74 -0.54 3.19; H3 -0.12 1.08 3.63; H4 -0.19 -0.23 4.86; N5 1.34 -0.41 3.49; C6 1.91 -1.58 4.13; H7 3.00 -1.60 3.99; H8 1.48 -2.51 3.73; H9 1.67 -1.50 5.20; N10 1.96 0.14 2.40; H11 1.91 1.18 2.43; H12 2.98 -0.11 2.39; Ru(s) 1.70 -0.01 0.02; F(l) 4.54 0.04 1.92; F(l) 2.95 2.51 1.91; F(l) 0.21 -2.42 1.89"}, "run_times": ["a search for a fragment's layers with the learned potential PET-MAD (88 atoms): 1,569 s on 16 vCPUs (AMD EPYC).", "anneals by molecular dynamics, and relaxations with a learned potential, and not DFT (76 atoms): 120 s on one shared H100.", "relaxations with a learned potential, and not DFT, 2 runs (76 to 88 atoms): 2 to 3 s each on one shared H100.", "rev-vdW-DF2 relaxation of a slab in our DFT code, 9 runs (76 to 88 atoms): 44 to 307 s each on 16 vCPUs (AMD EPYC, Intel Xeon).", "rev-vdW-DF2 single point on a slab in our DFT code, with a search for lower electronic states, 4 runs (76 to 88 atoms): 115 to 861 s each on 16 vCPUs (AMD EPYC, Intel Xeon).", "a search for a fragment's poses with the learned potential PET-MAD (76 atoms): 376 s on 16 vCPUs (AMD EPYC).", "a search for a fragment's poses among spectators with the learned potential PET-MAD (88 atoms): 499 s on 16 vCPUs (Intel Xeon).", "r²SCAN+rVV10 single point on a slab in our DFT code, with a search for lower electronic states, 2 runs (76 to 88 atoms): 130 to 2,887 s each on 16 vCPUs (AMD EPYC, Intel Xeon).", "optB88-vdW single point on a slab in our DFT code, with a search for lower electronic states, 2 runs (76 to 88 atoms): 162 to 734 s each on 16 vCPUs (Intel Xeon).", "RPBE single point on a slab in our DFT code, with a search for lower electronic states, 2 runs (76 to 88 atoms): 51 to 367 s each on 16 vCPUs (AMD EPYC, Intel Xeon).", "rev-vdW-DF2 force constants of an adsorbate by finite differences in our DFT code, 2 runs (88 atoms): 572 to 618 s each on 16 vCPUs (AMD EPYC)."]}